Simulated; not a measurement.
{"formula": "ZnGeO3", "space_group": "R3c", "property": "spontaneous polarisation and its reversal", "method": {"name": "r²SCAN, by the Berry phase along a path from a relaxed non-polar structure, at 0 K", "program": "The DFT code, with our own scripts for that structure, the path, the branch and the barrier", "known_error": "In our tests on 22 ferroelectric phases, the polarisation at 0 K was typically 28% from the one measured at finite temperature and usually too high, by half or more in all five with barriers under 5 meV per atom. At worst it was 6.6 times the measured one in SrBi₂Ta₂O₉ and 3.5 times in Sn₂P₂S₆, or 1.9 and 2.3 times other published values, which we took up only after seeing those misses. No measurement tests the barrier or the field."}, "notes": ["The polarisation is the change from the reference, a non-polar structure halfway to the reversed crystal, on the one branch that the Berry phase follows over 6 points of a path from there to the crystal, which are interpolated and not relaxed. It is the charge that this route carries, and one that moves other atoms, or turns whole molecules, can give another size or the opposite sign.", "The reference was relaxed with its symmetry held, and is given with its own axes, origin and order of sites.", "The shifts of the crystal's sites run from the reference to the crystal, and are measured from the mean of the O atoms.", "The reference is the top of the path. Another route could be easier.", "The ideal field comes from the path's steepest slope of the energy against the polarisation, with the whole crystal turning over at once. Real crystals switch at far lower fields, by moving the walls between domains, if they don't break down first.", "The remaining notes are on the crystal's structure and ground state.", "The gap of an oxide of Zn, Cd, In or tetravalent Sn in r²SCAN is often half the real one."], "structure": {"cell": {"a": 5.016, "c": 13.052}, "sites": [["Zn", "6a", 0, 0, 0], ["Ge", "6a", 0, 0, 0.2238], ["O", "18b", 0.0542, 0.345, 0.2967]], "relaxed_in": "r²SCAN", "starting_structure": "a calculated one from the Open Quantum Materials Database"}, "values": {"spontaneous_polarisation_μC_per_cm2": 52.4, "switching_barrier_upper_bound_meV_per_atom": 13.5, "polar_well_depth_upper_bound_meV_per_atom": 13.5, "ideal_switching_field_upper_bound_MV_per_cm": 6.7, "its_components_along_the_axes_μC_per_cm2": {"c": 52.4}, "quanta_between_branches_μC_per_cm2": {"c": 221}, "shifts_along_the_polarisation_Å": {"Zn": 0.48, "Ge": 0.14, "O": 0.0}, "reference_band_gap_eV": 2.59, "reference_energy_above_the_crystal_meV_per_atom": 13.5, "reference_structure": {"space_group": "R-3c", "cell": {"a": 5.033, "c": 12.906}, "sites": [["Zn", "6a", 0, 0, 0.25], ["Ge", "6b", 0, 0, 0], ["O", "18e", 0.3834, 0, 0.25]]}}, "ground_state": {"method": "r²SCAN", "program": "dft", "energy_above_hull_meV_per_atom": 81, "magnetic_order": "none"}, "notes_on_the_results": {"notes": ["The path has a gap at every point that was calculated.", "The remaining notes are on the crystal's structure and ground state.", "Another structure of this formula, one from the Materials Project in space group R-3, lies 65 meV per atom below the crystal."]}, "run_times": {"this_property": ["r²SCAN relaxation (10 atoms, 98 k-points, 5 steps): 8 s on 4 vCPUs (AMD EPYC).", "r²SCAN single point (10 atoms, 432 k-points): 5 s on 4 vCPUs (AMD EPYC).", "r²SCAN single point with band energies, 2 runs (10 atoms, 98 k-points): 2 s (bands at 3 k-points) and 4 s (bands at 65 k-points) on 4 vCPUs (AMD EPYC).", "r²SCAN single point with Berry-phase polarisation, 6 runs (10 atoms, 7×7×7 k-mesh): 13 to 16 s each on 4 vCPUs (AMD EPYC), summing to 90 s.", "Together these used 7.3 vCPU-minutes."]}}